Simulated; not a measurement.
{"formula": "NaGaCr2O8", "space_group": "C2/m", "property": "orbital make-up of the electronic states", "method": {"name": "r²SCAN, with Löwdin's projections of the states", "program": "our DFT code", "known_error": "In our tests on 61 crystals, our DFT code and VASP agreed within 0.05 eV on a centre and 1 point on a share nine times in ten, but another choice of orbitals often changes a share by 10 to 60% of itself, and typically moves a centre by 0.1 eV, or by 0.3 for an early metal's d and 0.7 for a metal's p."}, "notes": ["Our DFT code projects the states on free atoms' orbitals, made orthogonal by Löwdin's method, and our own script averages over energy, so counts and shares are approximate.", "A shell's centre is the mean energy of the middle 80% of its filled states, over all its element's atoms, and its marks are the means around their 10% and 90% points. Its count includes its share of the bonds, so a formally empty shell has one too.", "What a shell has below the lowest energy that is counted, as in the 2s bands of N, O and F, is left out, so its count can be short.", "Energies are from the valence-band top, and states are counted down to −12 eV, or −17 for Ga 4s. A shell may have gaps between its marks, so its centre is a mean and needn't be a level. Weight in a distant band can pull a mark far out, and the centre too.", "The shares of the highest filled and the lowest empty state are means over any states that are degenerate with them. Those within 0.3 eV can differ, since a flatter band nearby can outweigh that state.", "The rest of the states lies in shells that aren't named, such as most elements' outer s, or in no orbital, as between the atoms. Most metals' empty p shells aren't projected on, so their neighbours' counts and shares take in part of that weight.", "The remaining notes are on the crystal's structure and ground state.", "The gap in r²SCAN is typically 20 to 30% too narrow, by our tests."], "structure": {"cell": {"a": 8.435, "b": 5.461, "c": 6.819, "beta": 90.57}, "sites": [["Na", "2a", 0, 0, 0], ["Ga", "2c", 0, 0, 0.5], ["Cr", "4i", 0.3624, 0, 0.7254], ["O", "4i", 0.2295, 0, 0.5501], ["O", "4i", 0.281, 0, 0.934], ["O", "8j", 0.026, 0.2474, 0.294]], "relaxed_in": "r²SCAN", "starting_structure": "a calculated one from the Materials Cloud three-dimensional crystals database, as copied in the data set Massive Atomic Diversity"}, "values": {"filled_shells": {"Ga 4s": {"electrons_per_atom": 0.4, "centre_eV": -6.31, "lower_mark_eV": -6.4, "upper_mark_eV": -4.3}, "Ga 4p": {"electrons_per_atom": 0.7, "centre_eV": -4.39, "lower_mark_eV": -5.0, "upper_mark_eV": -2.0}, "Cr 3d": {"electrons_per_atom": 3.9, "centre_eV": -3.75, "lower_mark_eV": -5.0, "upper_mark_eV": -2.6}, "O 2p": {"electrons_per_atom": 4.7, "centre_eV": -2.26, "lower_mark_eV": -4.6, "upper_mark_eV": -0.6}}, "shares_within_0.3_eV_of_the_valence_band_top_percent": {"O 2p": 99, "Cr 3d": 1, "the rest": 1}, "shares_within_0.3_eV_of_the_conduction_band_bottom_percent": {"Cr 3d": 57, "O 2p": 33, "Ga 4s": 3, "Ga 4p": 1, "the rest": 6}, "shares_of_the_highest_filled_state_percent": {"O 2p": 99, "the rest": 1}, "shares_of_the_lowest_empty_state_percent": {"Cr 3d": 58, "O 2p": 30, "Ga 4s": 3, "Ga 4p": 2, "the rest": 6}}, "ground_state": {"method": "r²SCAN", "program": "our DFT code", "energy_above_hull_meV_per_atom": 0, "magnetic_order": "none"}, "run_times": {"this_property": ["Our DFT code, r²SCAN single point with density of states (12 atoms, 144 k-points, 1,152-point k-mesh for the density of states): 19 s on 16 vCPUs (AMD EPYC)."]}}